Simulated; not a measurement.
{"series": "A molecule breaks one of a surface atom's bonds (the etchant: HF; the surface: Si(100)-(2×1), with one H on each dimer atom; the site: 1; the bond: to *Si (a back bond); the atom's end groups: H; the atom's bonds to the solid: 3)", "what_changes": "the proton's relay", "about": "These values are gathered from the members' own records, and the series may have further members that aren't given here. A pair of members is compared in the methods that have both. The methods disagree on it if two put it in opposite orders, each by more than any stated margin, and it's otherwise too close to tell if one is within that margin. Signs are counted likewise. A percentage is null where the mean size is within the margin. Agreement between methods doesn't show that they're right.", "quantities": [{"quantity": "the barrier from the lowest earlier minimum on the surface to the saddle, in eV", "methods_and_checks": ["Plane-wave PAW DFT on slabs in the DFT code, with no zero-point terms. A learned potential proposed the structures, r²SCAN+rVV10 converged them, and any other method is a single point on those. Where 17 saddles from the same search were set against experiments, mostly for small molecules on silicon and metals, r²SCAN+rVV10's energy from the gas was off by 0.38 eV on average (70% of their mean size), and too low in 16. Against seven measured activation energies of eliminations from silanes, halodisilanes and germanes in the gas, r²SCAN+rVV10 with zero-point terms was off by 0.18 eV on average (8%), and missed our mark on the changes between like reactions (0.28 eV off, or about 100% of their mean size). On those molecules ωB97M-V (7%) and CCSD(T) (5%) met our marks. The highest step of one atom's removal didn't predict the measured activation energies of eight whole etches of Si and SiO₂, and missed our mark. Three of those, all by halogens or their atoms, had a stage for which no path to a stable product was found, and the other five were off by 0.8 eV on average (about 80%). RPBE has no dispersion term, so can put a state that dispersion binds, as it does a large adsorbed molecule, far too high. The methods' agreement is therefore also counted without it. A value “on a cluster” is a hybrid's on the slab, corrected to the named method on a cluster that is cut from it, and so isn't independent of that hybrid's."], "members": [{"member": "H₂O", "note": "Its own record lists a doubt.", "r²SCAN+rVV10": 1.5, "CCSD(T) on a cluster": 1.85, "HSE06-D3(BJ)": 1.53, "rev-vdW-DF2": 1.44, "RPBE": 1.62, "ωB97M-V": 1.73}, {"member": "none", "note": "Its own record lists a doubt.", "r²SCAN+rVV10": 1.64, "CCSD(T) on a cluster": 1.98, "HSE06-D3(BJ)": 1.83, "rev-vdW-DF2": 1.53, "RPBE": 1.71, "ωB97M-V": 1.85}], "agreement": {"margin": 0.03, "all methods but CCSD(T) on a cluster and RPBE": {"on_each_member's_sign": {"agree": 2, "disagree": 0}, "on_each_pair's_order": {"agree": 1, "disagree": 0}}, "all methods": {"on_each_member's_sign": {"agree": 2, "disagree": 0}, "on_each_pair's_order": {"agree": 1, "disagree": 0}}, "HSE06-D3(BJ) against r²SCAN+rVV10": {"on_each_member's_sign": {"agree": 2, "disagree": 0}, "on_each_pair's_order": {"agree": 1, "disagree": 0}, "mean_difference": 0.11, "mean_absolute_difference_as_percent_of_the_mean_size": 7.0, "mean_absolute_difference_in_changes_between_members_as_percent_of_their_mean_size": 114.3}, "rev-vdW-DF2 against r²SCAN+rVV10": {"on_each_member's_sign": {"agree": 2, "disagree": 0}, "on_each_pair's_order": {"agree": 1, "disagree": 0}, "mean_difference": -0.085, "mean_absolute_difference_as_percent_of_the_mean_size": 5.4, "mean_absolute_difference_in_changes_between_members_as_percent_of_their_mean_size": 35.7}, "ωB97M-V against r²SCAN+rVV10": {"on_each_member's_sign": {"agree": 2, "disagree": 0}, "on_each_pair's_order": {"agree": 1, "disagree": 0}, "mean_difference": 0.22, "mean_absolute_difference_as_percent_of_the_mean_size": 14.0, "mean_absolute_difference_in_changes_between_members_as_percent_of_their_mean_size": 14.3}, "CCSD(T) on a cluster against r²SCAN+rVV10": {"on_each_member's_sign": {"agree": 2, "disagree": 0}, "on_each_pair's_order": {"agree": 1, "disagree": 0}, "mean_difference": 0.345, "mean_absolute_difference_as_percent_of_the_mean_size": 22.0, "mean_absolute_difference_in_changes_between_members_as_percent_of_their_mean_size": 7.1}, "RPBE against r²SCAN+rVV10": {"on_each_member's_sign": {"agree": 2, "disagree": 0}, "on_each_pair's_order": {"agree": 1, "disagree": 0}, "mean_difference": 0.095, "mean_absolute_difference_as_percent_of_the_mean_size": 6.1, "mean_absolute_difference_in_changes_between_members_as_percent_of_their_mean_size": 35.7}}}, {"quantity": "the largest rise on the whole way from the reactants to the products, any desorption included, in eV", "methods_and_checks": ["Plane-wave PAW DFT on slabs in the DFT code, with no zero-point terms. A learned potential proposed the structures, r²SCAN+rVV10 converged them, and any other method is a single point on those. Where 17 saddles from the same search were set against experiments, mostly for small molecules on silicon and metals, r²SCAN+rVV10's energy from the gas was off by 0.38 eV on average (70% of their mean size), and too low in 16. Against seven measured activation energies of eliminations from silanes, halodisilanes and germanes in the gas, r²SCAN+rVV10 with zero-point terms was off by 0.18 eV on average (8%), and missed our mark on the changes between like reactions (0.28 eV off, or about 100% of their mean size). On those molecules ωB97M-V (7%) and CCSD(T) (5%) met our marks. The highest step of one atom's removal didn't predict the measured activation energies of eight whole etches of Si and SiO₂, and missed our mark. Three of those, all by halogens or their atoms, had a stage for which no path to a stable product was found, and the other five were off by 0.8 eV on average (about 80%). RPBE has no dispersion term, so can put a state that dispersion binds, as it does a large adsorbed molecule, far too high. The methods' agreement is therefore also counted without it. A value “on a cluster” is a hybrid's on the slab, corrected to the named method on a cluster that is cut from it, and so isn't independent of that hybrid's."], "members": [{"member": "H₂O", "note": "Its own record lists a doubt.", "r²SCAN+rVV10": 1.5, "CCSD(T) on a cluster": 1.85, "HSE06-D3(BJ)": 1.53, "rev-vdW-DF2": 1.44, "RPBE": 1.62, "ωB97M-V": 1.73}, {"member": "none", "note": "Its own record lists a doubt.", "r²SCAN+rVV10": 1.64, "CCSD(T) on a cluster": 1.98, "HSE06-D3(BJ)": 1.83, "rev-vdW-DF2": 1.53, "RPBE": 1.75, "ωB97M-V": 1.85}], "agreement": {"margin": 0.03, "all methods but CCSD(T) on a cluster and RPBE": {"on_each_member's_sign": {"agree": 2, "disagree": 0}, "on_each_pair's_order": {"agree": 1, "disagree": 0}}, "all methods": {"on_each_member's_sign": {"agree": 2, "disagree": 0}, "on_each_pair's_order": {"agree": 1, "disagree": 0}}, "HSE06-D3(BJ) against r²SCAN+rVV10": {"on_each_member's_sign": {"agree": 2, "disagree": 0}, "on_each_pair's_order": {"agree": 1, "disagree": 0}, "mean_difference": 0.11, "mean_absolute_difference_as_percent_of_the_mean_size": 7.0, "mean_absolute_difference_in_changes_between_members_as_percent_of_their_mean_size": 114.3}, "rev-vdW-DF2 against r²SCAN+rVV10": {"on_each_member's_sign": {"agree": 2, "disagree": 0}, "on_each_pair's_order": {"agree": 1, "disagree": 0}, "mean_difference": -0.085, "mean_absolute_difference_as_percent_of_the_mean_size": 5.4, "mean_absolute_difference_in_changes_between_members_as_percent_of_their_mean_size": 35.7}, "ωB97M-V against r²SCAN+rVV10": {"on_each_member's_sign": {"agree": 2, "disagree": 0}, "on_each_pair's_order": {"agree": 1, "disagree": 0}, "mean_difference": 0.22, "mean_absolute_difference_as_percent_of_the_mean_size": 14.0, "mean_absolute_difference_in_changes_between_members_as_percent_of_their_mean_size": 14.3}, "CCSD(T) on a cluster against r²SCAN+rVV10": {"on_each_member's_sign": {"agree": 2, "disagree": 0}, "on_each_pair's_order": {"agree": 1, "disagree": 0}, "mean_difference": 0.345, "mean_absolute_difference_as_percent_of_the_mean_size": 22.0, "mean_absolute_difference_in_changes_between_members_as_percent_of_their_mean_size": 7.1}, "RPBE against r²SCAN+rVV10": {"on_each_member's_sign": {"agree": 2, "disagree": 0}, "on_each_pair's_order": {"agree": 1, "disagree": 0}, "mean_difference": 0.115, "mean_absolute_difference_as_percent_of_the_mean_size": 7.3, "mean_absolute_difference_in_changes_between_members_as_percent_of_their_mean_size": 7.1}}}, {"quantity": "the saddle's energy from the gas, in eV", "methods_and_checks": ["Plane-wave PAW DFT on slabs in the DFT code, with no zero-point terms. A learned potential proposed the structures, r²SCAN+rVV10 converged them, and any other method is a single point on those. Where 17 saddles from the same search were set against experiments, mostly for small molecules on silicon and metals, r²SCAN+rVV10's energy from the gas was off by 0.38 eV on average (70% of their mean size), and too low in 16. Against seven measured activation energies of eliminations from silanes, halodisilanes and germanes in the gas, r²SCAN+rVV10 with zero-point terms was off by 0.18 eV on average (8%), and missed our mark on the changes between like reactions (0.28 eV off, or about 100% of their mean size). On those molecules ωB97M-V (7%) and CCSD(T) (5%) met our marks. The highest step of one atom's removal didn't predict the measured activation energies of eight whole etches of Si and SiO₂, and missed our mark. Three of those, all by halogens or their atoms, had a stage for which no path to a stable product was found, and the other five were off by 0.8 eV on average (about 80%). RPBE has no dispersion term, so can put a state that dispersion binds, as it does a large adsorbed molecule, far too high. The methods' agreement is therefore also counted without it. A value “on a cluster” is a hybrid's on the slab, corrected to the named method on a cluster that is cut from it, and so isn't independent of that hybrid's."], "members": [{"member": "H₂O", "note": "Its own record lists a doubt.", "r²SCAN+rVV10": 0.71, "CCSD(T) on a cluster": 1.17, "HSE06-D3(BJ)": 0.85, "rev-vdW-DF2": 0.77, "RPBE": 1.57, "ωB97M-V": 0.99}, {"member": "none", "note": "Its own record lists a doubt.", "r²SCAN+rVV10": 1.41, "CCSD(T) on a cluster": 1.81, "HSE06-D3(BJ)": 1.65, "rev-vdW-DF2": 1.34, "RPBE": 1.75, "ωB97M-V": 1.64}], "agreement": {"margin": 0.03, "all methods but CCSD(T) on a cluster and RPBE": {"on_each_member's_sign": {"agree": 2, "disagree": 0}, "on_each_pair's_order": {"agree": 1, "disagree": 0}}, "all methods": {"on_each_member's_sign": {"agree": 2, "disagree": 0}, "on_each_pair's_order": {"agree": 1, "disagree": 0}}, "HSE06-D3(BJ) against r²SCAN+rVV10": {"on_each_member's_sign": {"agree": 2, "disagree": 0}, "on_each_pair's_order": {"agree": 1, "disagree": 0}, "mean_difference": 0.19, "mean_absolute_difference_as_percent_of_the_mean_size": 17.9, "mean_absolute_difference_in_changes_between_members_as_percent_of_their_mean_size": 14.3}, "rev-vdW-DF2 against r²SCAN+rVV10": {"on_each_member's_sign": {"agree": 2, "disagree": 0}, "on_each_pair's_order": {"agree": 1, "disagree": 0}, "mean_difference": -0.005, "mean_absolute_difference_as_percent_of_the_mean_size": 6.1, "mean_absolute_difference_in_changes_between_members_as_percent_of_their_mean_size": 18.6}, "ωB97M-V against r²SCAN+rVV10": {"on_each_member's_sign": {"agree": 2, "disagree": 0}, "on_each_pair's_order": {"agree": 1, "disagree": 0}, "mean_difference": 0.255, "mean_absolute_difference_as_percent_of_the_mean_size": 24.1, "mean_absolute_difference_in_changes_between_members_as_percent_of_their_mean_size": 7.1}, "CCSD(T) on a cluster against r²SCAN+rVV10": {"on_each_member's_sign": {"agree": 2, "disagree": 0}, "on_each_pair's_order": {"agree": 1, "disagree": 0}, "mean_difference": 0.43, "mean_absolute_difference_as_percent_of_the_mean_size": 40.6, "mean_absolute_difference_in_changes_between_members_as_percent_of_their_mean_size": 8.6}, "RPBE against r²SCAN+rVV10": {"on_each_member's_sign": {"agree": 2, "disagree": 0}, "on_each_pair's_order": {"agree": 1, "disagree": 0}, "mean_difference": 0.6, "mean_absolute_difference_as_percent_of_the_mean_size": 56.6, "mean_absolute_difference_in_changes_between_members_as_percent_of_their_mean_size": 74.3}}}, {"quantity": "the adsorption energy, in eV", "methods_and_checks": ["Plane-wave PAW DFT on slabs in the DFT code, with no zero-point terms. A learned potential proposed the structures, r²SCAN+rVV10 converged them, and any other method is a single point on those. Where 17 saddles from the same search were set against experiments, mostly for small molecules on silicon and metals, r²SCAN+rVV10's energy from the gas was off by 0.38 eV on average (70% of their mean size), and too low in 16. Against seven measured activation energies of eliminations from silanes, halodisilanes and germanes in the gas, r²SCAN+rVV10 with zero-point terms was off by 0.18 eV on average (8%), and missed our mark on the changes between like reactions (0.28 eV off, or about 100% of their mean size). On those molecules ωB97M-V (7%) and CCSD(T) (5%) met our marks. The highest step of one atom's removal didn't predict the measured activation energies of eight whole etches of Si and SiO₂, and missed our mark. Three of those, all by halogens or their atoms, had a stage for which no path to a stable product was found, and the other five were off by 0.8 eV on average (about 80%). RPBE has no dispersion term, so can put a state that dispersion binds, as it does a large adsorbed molecule, far too high. The methods' agreement is therefore also counted without it. A value “on a cluster” is a hybrid's on the slab, corrected to the named method on a cluster that is cut from it, and so isn't independent of that hybrid's."], "members": [{"member": "H₂O", "note": "Its own record lists a doubt.", "r²SCAN+rVV10": -0.78, "CCSD(T) on a cluster": -0.68, "HSE06-D3(BJ)": -0.68, "rev-vdW-DF2": -0.67, "RPBE": -0.05, "ωB97M-V": -0.74}, {"member": "none", "note": "Its own record lists a doubt.", "r²SCAN+rVV10": -0.23, "CCSD(T) on a cluster": -0.17, "HSE06-D3(BJ)": -0.19, "rev-vdW-DF2": -0.19, "RPBE": 0.04, "ωB97M-V": -0.21}], "agreement": {"margin": 0.03, "all methods but CCSD(T) on a cluster and RPBE": {"on_each_member's_sign": {"agree": 2, "disagree": 0}, "on_each_pair's_order": {"agree": 1, "disagree": 0}}, "all methods": {"on_each_member's_sign": {"agree": 1, "disagree": 1}, "on_each_pair's_order": {"agree": 1, "disagree": 0}}, "HSE06-D3(BJ) against r²SCAN+rVV10": {"on_each_member's_sign": {"agree": 2, "disagree": 0}, "on_each_pair's_order": {"agree": 1, "disagree": 0}, "mean_difference": 0.07, "mean_absolute_difference_as_percent_of_the_mean_size": 13.9, "mean_absolute_difference_in_changes_between_members_as_percent_of_their_mean_size": 10.9}, "rev-vdW-DF2 against r²SCAN+rVV10": {"on_each_member's_sign": {"agree": 2, "disagree": 0}, "on_each_pair's_order": {"agree": 1, "disagree": 0}, "mean_difference": 0.075, "mean_absolute_difference_as_percent_of_the_mean_size": 14.9, "mean_absolute_difference_in_changes_between_members_as_percent_of_their_mean_size": 12.7}, "ωB97M-V against r²SCAN+rVV10": {"on_each_member's_sign": {"agree": 2, "disagree": 0}, "on_each_pair's_order": {"agree": 1, "disagree": 0}, "mean_difference": 0.03, "mean_absolute_difference_as_percent_of_the_mean_size": 5.9, "mean_absolute_difference_in_changes_between_members_as_percent_of_their_mean_size": 3.6}, "CCSD(T) on a cluster against r²SCAN+rVV10": {"on_each_member's_sign": {"agree": 2, "disagree": 0}, "on_each_pair's_order": {"agree": 1, "disagree": 0}, "mean_difference": 0.08, "mean_absolute_difference_as_percent_of_the_mean_size": 15.8, "mean_absolute_difference_in_changes_between_members_as_percent_of_their_mean_size": 7.3}, "RPBE against r²SCAN+rVV10": {"on_each_member's_sign": {"agree": 1, "disagree": 1}, "on_each_pair's_order": {"agree": 1, "disagree": 0}, "mean_difference": 0.5, "mean_absolute_difference_as_percent_of_the_mean_size": 99.0, "mean_absolute_difference_in_changes_between_members_as_percent_of_their_mean_size": 83.6}}}, {"quantity": "the reaction energy, in eV", "methods_and_checks": ["Plane-wave PAW DFT on slabs in the DFT code, with no zero-point terms. A learned potential proposed the structures, r²SCAN+rVV10 converged them, and any other method is a single point on those. Where 17 saddles from the same search were set against experiments, mostly for small molecules on silicon and metals, r²SCAN+rVV10's energy from the gas was off by 0.38 eV on average (70% of their mean size), and too low in 16. Against seven measured activation energies of eliminations from silanes, halodisilanes and germanes in the gas, r²SCAN+rVV10 with zero-point terms was off by 0.18 eV on average (8%), and missed our mark on the changes between like reactions (0.28 eV off, or about 100% of their mean size). On those molecules ωB97M-V (7%) and CCSD(T) (5%) met our marks. The highest step of one atom's removal didn't predict the measured activation energies of eight whole etches of Si and SiO₂, and missed our mark. Three of those, all by halogens or their atoms, had a stage for which no path to a stable product was found, and the other five were off by 0.8 eV on average (about 80%). RPBE has no dispersion term, so can put a state that dispersion binds, as it does a large adsorbed molecule, far too high. The methods' agreement is therefore also counted without it. A value “on a cluster” is a hybrid's on the slab, corrected to the named method on a cluster that is cut from it, and so isn't independent of that hybrid's. A relay comes back unchanged, so it can't change this energy. Any differences here only show which forms of the surface and the product each case's search found."], "members": [{"member": "H₂O", "note": "Its own record lists a doubt. It's to the lowest product found. The path's own is -0.51 eV in r²SCAN+rVV10. ", "r²SCAN+rVV10": -0.63, "CCSD(T) on a cluster": -0.53, "HSE06-D3(BJ)": -0.43, "rev-vdW-DF2": -0.55, "RPBE": -0.17, "ωB97M-V": -0.65}, {"member": "none", "note": "Its own record lists a doubt. It's to the lowest product found. The path's own is -0.51 eV in r²SCAN+rVV10. ", "r²SCAN+rVV10": -0.63, "CCSD(T) on a cluster": -0.53, "HSE06-D3(BJ)": -0.43, "rev-vdW-DF2": -0.55, "RPBE": -0.17, "ωB97M-V": -0.65}], "agreement": {"margin": 0.03, "all methods but CCSD(T) on a cluster and RPBE": {"on_each_member's_sign": {"agree": 2, "disagree": 0}, "on_each_pair's_order": {"agree": 0, "disagree": 0, "too_close_to_tell": 1}}, "all methods": {"on_each_member's_sign": {"agree": 2, "disagree": 0}, "on_each_pair's_order": {"agree": 0, "disagree": 0, "too_close_to_tell": 1}}, "HSE06-D3(BJ) against r²SCAN+rVV10": {"on_each_member's_sign": {"agree": 2, "disagree": 0}, "on_each_pair's_order": {"agree": 0, "disagree": 0, "too_close_to_tell": 1}, "mean_difference": 0.2, "mean_absolute_difference_as_percent_of_the_mean_size": 31.7, "mean_absolute_difference_in_changes_between_members_as_percent_of_their_mean_size": null}, "rev-vdW-DF2 against r²SCAN+rVV10": {"on_each_member's_sign": {"agree": 2, "disagree": 0}, "on_each_pair's_order": {"agree": 0, "disagree": 0, "too_close_to_tell": 1}, "mean_difference": 0.08, "mean_absolute_difference_as_percent_of_the_mean_size": 12.7, "mean_absolute_difference_in_changes_between_members_as_percent_of_their_mean_size": null}, "ωB97M-V against r²SCAN+rVV10": {"on_each_member's_sign": {"agree": 2, "disagree": 0}, "on_each_pair's_order": {"agree": 0, "disagree": 0, "too_close_to_tell": 1}, "mean_difference": -0.02, "mean_absolute_difference_as_percent_of_the_mean_size": 3.2, "mean_absolute_difference_in_changes_between_members_as_percent_of_their_mean_size": null}, "CCSD(T) on a cluster against r²SCAN+rVV10": {"on_each_member's_sign": {"agree": 2, "disagree": 0}, "on_each_pair's_order": {"agree": 0, "disagree": 0, "too_close_to_tell": 1}, "mean_difference": 0.1, "mean_absolute_difference_as_percent_of_the_mean_size": 15.9, "mean_absolute_difference_in_changes_between_members_as_percent_of_their_mean_size": null}, "RPBE against r²SCAN+rVV10": {"on_each_member's_sign": {"agree": 2, "disagree": 0}, "on_each_pair's_order": {"agree": 0, "disagree": 0, "too_close_to_tell": 1}, "mean_difference": 0.46, "mean_absolute_difference_as_percent_of_the_mean_size": 73.0, "mean_absolute_difference_in_changes_between_members_as_percent_of_their_mean_size": null}}}]}